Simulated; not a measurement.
{"formula": "HfZnAl", "space_group": "Imma", "property": "magnetic ground state among collinear orders", "method": {"name": "r²SCAN", "program": "dft", "known_error": "On metals with no moment on V to Ni or in an f shell in our tests, it told rightly whether a magnet has a net moment or is an antiferromagnet in 4 of 7, gave moments to 7 of 18 that have no magnetic order, and made weak magnets' moments several times too large. Its competing phases and elements may have used one too. Put on one zero, their energies agreed within 0.13 meV per atom in nine of ten, but about one magnetic run in fifty ended in another state."}, "notes": ["The moments are spins alone, and a site's is that within a sphere whose radius is about 0.4 of its atom's shortest bond.", "The values with spin–orbit coupling rest on a further run, with no atom moved and the spins started along c. All the others leave it out."], "caution": "Some of these results are doubtful; see the notes after them.", "structure": {"cell": {"a": 5.152, "b": 5.255, "c": 7.328}, "sites": [["Hf", "4e", 0, 0.25, 0.6268], ["Zn", "4c", 0.25, 0.25, 0.25], ["Al", "4a", 0, 0, 0]], "relaxed_in": "r²SCAN", "starting_structure": "a calculated one from the Materials Project"}, "values": {"magnetic_order": "antiferromagnetic", "kind_of_order_is_decided_in_this_method": false, "net_moment_μB_per_formula_unit": 0.0, "site_moments_μB": {"Hf": [0.21, -0.21]}, "with_spin_orbit": {"sizes_of_spin_moments_μB": {"Hf": 0.18}}, "without_it_on_the_same_k_points": {"sizes_of_spin_moments_μB": {"Hf": 0.2}}, "list_of_orders": [{"order": "the ground state's order (spins opposed in half of the Hf–Hf pairs at 3.21 Å)", "energy_meV_per_magnetic_atom": -2.9}, {"order": "no moments", "energy_meV_per_magnetic_atom": 0}]}, "ground_state": {"method": "r²SCAN", "program": "dft", "energy_above_hull_meV_per_atom": 0}, "notes_on_the_results": {"notes": ["A first run with spin–orbit coupling lost most or all of the spin moments, or their order. So the values with the coupling are from a repeat by direct minimisation, which ended with a slightly lower free energy. The two states lie too close for this k-mesh and smearing to rank, so the coupling may yet remove the moments. The first runs, with the coupling and without it, were on the DFT code, and the repeats on 0.2.0.", "By their coarse meshes of k-points, the list's energies can be several meV off.", "The magnetic order is undecided, since the lowest states are too close to rank with confidence. The values are for one of them. Spins are parallel out to 3.15 Å, and opposed in half of the Hf–Hf pairs at 3.22 Å. The spins form (011) layers 1.1 to 3.2 Å apart, two up and two down. Only some starts reach its moments, and DFT often gives such a metal moments that the real one lacks, so this one's may not be real.", "This is the lowest state found from 11 collinear starts. The list's distances and energies, per Hf, are from rougher runs with fewer k-points, on the structure relaxed from parallel spins. With the two compared states relaxed and with the full k-points, this state lies 3.4 meV per Hf below the state without moments."]}}